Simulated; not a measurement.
{"formula": "Zr2AlAs", "space_group": "Amm2", "property": "orbital make-up of the electronic states", "method": {"name": "r²SCAN, with Löwdin's projections of the states", "program": "our DFT code", "known_error": "In our tests on 61 crystals, our DFT code and VASP agreed within 0.05 eV on a centre and 1 point on a share nine times in ten, but another choice of orbitals often changes a share by 10 to 60% of itself, and typically moves a centre by 0.1 eV, or by 0.3 for an early metal's d and 0.7 for a metal's p."}, "notes": ["Our DFT code projects the states on free atoms' orbitals, made orthogonal by Löwdin's method, and our own script averages over energy, so counts and shares are approximate.", "A shell's centre is the mean energy of the middle 80% of its filled states, over all its element's atoms, and its marks are the means around their 10% and 90% points. Its count includes its share of the bonds, so a formally empty shell has one too.", "Energies are from the Fermi level, and states are counted down to −17 eV. A shell may have gaps between its marks, so its centre is a mean and needn't be a level. Weight in a distant band can pull a mark far out, and the centre too.", "Densities of states are of both spins, and are converged to about 5%, except beside narrow peaks and in dips. Those at the Fermi level are averaged over about 0.1 eV, so beside a steep edge they take in its tail.", "The rest of the states lies in shells that aren't named, such as most elements' outer s, or in no orbital, as between the atoms. Most metals' empty p shells aren't projected on, so their neighbours' counts and shares take in part of that weight."], "values": {"filled_shells": {"Zr 4d": {"electrons_per_atom": 3.3, "centre_eV": -2.29, "lower_mark_eV": -6.0, "upper_mark_eV": -0.6}, "Al 3p": {"electrons_per_atom": 2.1, "centre_eV": -3.34, "lower_mark_eV": null, "upper_mark_eV": -1.3}, "As 4s": {"electrons_per_atom": 1.4, "centre_eV": -12.73, "lower_mark_eV": -13.2, "upper_mark_eV": -9.7}, "As 4p": {"electrons_per_atom": 3.7, "centre_eV": -4.75, "lower_mark_eV": -6.9, "upper_mark_eV": -3.0}}, "states_at_the_fermi_level_per_eV_per_atom": 0.27, "mean_states_per_eV_per_atom_in_ranges_from_the_fermi_level": {"−1.5 to 0 eV": 0.49, "−0.3 to 0 eV": 0.21, "0 to 0.3 eV": 0.41, "0 to 1.5 eV": 0.55}, "shares_at_the_fermi_level_percent": {"Zr 4d": 83, "Al 3p": 7, "As 4p": 5, "As 4s": 1, "the rest": 5}, "states_at_the_fermi_level_per_eV_per_atom_of_its_element": {"Zr 4d": 0.45, "Al 3p": 0.077, "As 4s": 0.006, "As 4p": 0.05}}, "structure": {"cell": {"a": 3.893, "b": 3.798, "c": 10.214}, "sites": [["Zr", "2a", 0, 0, 0], ["Zr", "2b", 0.5, 0, 0.2941], ["Al", "2a", 0, 0, 0.7327], ["As", "2b", 0.5, 0, 0.5692]], "relaxed_in": "r²SCAN", "starting_structure": "a calculated one from the Alexandria database"}, "ground_state": {"method": "r²SCAN", "program": "our DFT code", "energy_above_hull_meV_per_atom": 93, "magnetic_order": "none"}, "notes_on_the_results": {"notes": ["Part of Al 3p lies far down, among the s bands, which pull its lower mark down to −9.4 eV, so that isn't given as a value.", "Within 1.5 eV of the Fermi level the density of states, per eV and atom and averaged over about 0.1 eV, is highest (0.88) at the lower end of that range. Within 1.5 eV of the Fermi level it is lowest (0.20) at −0.20 eV."]}, "run_times": {"this_property": ["Our DFT code, r²SCAN single point with density of states (4 atoms, 900 k-points, 5,508-point k-mesh for the density of states): 15 s on 16 vCPUs (AMD EPYC)."]}}